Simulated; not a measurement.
{"formula": "Cs3Ag2NpBr9", "space_group": "P-3m1", "property": "Bader charges", "method": {"name": "r²SCAN+U (U = 1 eV on Np), with Bader's analysis of the density", "program": "our DFT code", "known_error": "In our tests on over 100 crystals, our DFT code's and VASP's mean charges of an element differed by 0.01 e in the median, and by about 0.3 e at most, in perchlorates, where our DFT code's match a calculation with all the electrons."}, "notes": ["A Bader charge is not an oxidation state: in a salt it's usually smaller, and in an alloy it also counts how the atoms share the space.", "Our own script averages the atoms' charges, and gives any maximum of the density on a bond between two like atoms of a non-metal or metalloid to those atoms.", "The values leave out spin–orbit coupling.", "The remaining notes are on the crystal's structure and ground state.", "The ground state's moments on neptunium are the spins alone, without the orbital moments that spin–orbit coupling brings. The real moments on neptunium, and their order, may be quite different, or they may vanish.", "With spin–orbit coupling a gap in r²SCAN+U is usually too narrow, so it needn't be nearer the real one than the gap without.", "r²SCAN+U can choose the wrong magnetic order, or give one to a crystal that really has none."], "caution": "The crystal's structure or ground state is in some doubt; see the notes after the results.", "structure": {"cell": {"a": 7.98, "c": 9.837}, "sites": [["Cs", "1a", 0, 0, 0], ["Cs", "2d", "1/3", "2/3", 0.2929], ["Ag", "2d", "1/3", "2/3", 0.8539], ["Np", "1b", 0, 0, 0.5], ["Br", "3e", 0.5, 0, 0], ["Br", "6i", 0.1649, 0.8351, 0.6617]], "relaxed_in": "r²SCAN+U (U = 1 eV on Np)", "starting_structure": "a calculated one from the Alexandria database"}, "values": {"mean_charges_e": {"Cs": 0.88, "Ag": 0.54, "Np": 2.13, "Br": -0.65}, "mean_basin_volumes_Å3": {"Cs": 41.6, "Ag": 20.0, "Np": 19.6, "Br": 39.4}}, "ground_state": {"method": "r²SCAN+U", "program": "our DFT code", "energy_above_hull_meV_per_atom": 25, "magnetic_order": "antiferromagnetic"}, "notes_on_the_results": {"notes": ["The remaining notes are on the crystal's structure and ground state.", "The ground state's band edges weren't searched for again with spin–orbit coupling, so its gap with that may be too wide."]}, "run_times": {"this_property": ["Our DFT code, r²SCAN+U single point with Bader charges (30 atoms, 72 k-points, spin-polarised): 2.8 min on 16 vCPUs (Intel Xeon)."]}}